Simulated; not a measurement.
{"formula": "Sr3Pd2Ag2Ge4", "space_group": "Immm", "property": "surface energy and work function", "of": {"face": "(1 1 4)", "termination": "Ge, with Ge at 0.34 Å and SrAg at 0.61 Å beneath it as cut"}, "method": {"name": "r²SCAN on a slab", "program": "dft", "known_error": "In our r²SCAN tests, work functions were 0.2 eV too low on average and up to 0.7 (37 faces of 16 crystals), and five elements' mean surface energies within 21% of measurement; compounds' are untested."}, "notes": ["The surface stress is rough: in our test on one face of a metal, it went from 0.8 to 1.9 N/m with the mesh and the thickness.", "The slab is bare and stoichiometric. A learned potential (PET-OMat) chose its cut and starting positions, from which r²SCAN relaxed it. A reconstruction may have been missed, and no other thickness was tried."], "structure": {"cell": {"a": 4.467, "b": 4.508, "c": 25.143}, "sites": [["Sr", "2a", 0, 0, 0], ["Sr", "4j", 0.5, 0, 0.35], ["Pd", "4i", 0, 0, 0.2494], ["Ag", "4j", 0.5, 0, 0.0997], ["Ge", "4i", 0, 0, 0.4513], ["Ge", "4j", 0.5, 0, 0.2039]], "relaxed_in": "r²SCAN", "starting_structure": "a calculated one from the Open Quantum Materials Database", "slab": {"atoms": 44, "thickness_A": 11.3, "surface_cell": {"a": 6.35, "b": 14.42, "gamma": 77.5}}}, "values": {"surface_energy_J_per_m2": 0.77, "work_function_eV": 3.45, "tensile_surface_stress_averaged_over_directions_N_per_m": 0.2, "outer_atoms_move_out_from_slab_middle_A": {"Ge": -0.2}}, "ground_state": {"method": "r²SCAN", "program": "dft", "energy_above_hull_meV_per_atom": 28, "magnetic_order": "none"}, "notes_on_the_results": {"notes": ["The cut breaks 11.2 Sr–Ge (3.39 to 3.45 Å), 6.7 Sr–Ag (3.36 to 3.42 Å), 4.5 Pd–Ge (2.51 to 2.54 Å), 4.5 Sr–Pd (3.36 to 3.37 Å) and 2.2 Ag–Ge (2.59 Å) bonds per nm², for the two new faces together."]}, "run_times": {"this_property": ["The learned potential PET-OMat, first guess at the structure, which DFT may not use (11 atoms): 11 s on 4 vCPUs (AMD EPYC).", "The learned potential PET-OMat, screening and relaxations of candidate slabs, 3 runs (at most 112 atoms): from 44 s (1 face) to 8.0 min (15 faces) on 16 vCPUs, summing to 9.7 min.", "r²SCAN relaxation in a fixed cell, 3 runs (cell with vacuum): from 57 s (44 atoms, 18 k-points, 5 steps) to 2.1 min (55 atoms, 18 k-points, 6 steps) on 16 vCPUs, summing to 4.5 min.", "r²SCAN single point, 6 runs: from 27 s (11 atoms, 1,080 k-points) to 82 s (55 atoms, 39 k-points, cell with vacuum) on 16 vCPUs, summing to 5.8 min.", "Together these used 5.3 vCPU-hours.", "These runs were for 3 cuts of its faces together."]}}